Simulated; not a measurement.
{"formula": "CeAl4", "space_group": "I4/mmm", "property": "phonon-limited electrical resistivity", "method": {"name": "An attempt at harmonic phonons and their coupling to each spin's electrons by linear response in PBEsol, without spin–orbit coupling, and then at the Boltzmann equation with the spins held as they came out, whose result our own script scales to the converged plasma energies", "program": "dft"}, "notes": ["Magnons and disorder of the spins are left out. They add to the resistivity and mix the two spins' currents, the more so the nearer the ordering temperature is, which isn't calculated here. PBEsol treats the f electrons of Ce as ordinary band electrons, which is wrong where they are nearly localised. Spin–orbit coupling, which mixes the spins, is left out too, and may matter with Ce.", "These numbers are for spins that are held in order, which can itself make directions differ. If the real crystal orders only below 300 K, or not at all, then at 300 K its current isn't polarised, and any disordered moments may scatter more than the phonons do.", "It's in PBEsol since we don't run r²SCAN's linear response on magnets.", "The remaining notes are on the crystal's structure and ground state.", "r²SCAN leaves the 4f electron of trivalent Ce at the Fermi level, which can make an insulator a metal. A partly filled 4f shell has several states in r²SCAN, and a calculation can end in one that is up to 0.1 eV per atom above the lowest.", "r²SCAN can give a metal moments that are too large, or that the real one lacks, and can choose the wrong order."], "caution": "Some of these results are doubtful; see the notes after them.", "values": {"resistivity_300K_microohm_cm": null}, "structure": {"cell": {"a": 4.292, "c": 11.174}, "sites": [["Ce", "2a", 0, 0, 0], ["Al", "4d", 0, 0.5, 0.25], ["Al", "4e", 0, 0, 0.3868]], "relaxed_in": "r²SCAN", "starting_structure": "a calculated one from the Materials Project"}, "ground_state": {"method": "r²SCAN", "program": "dft", "energy_above_hull_meV_per_atom": 29, "magnetic_order": "ferromagnetic", "kind_of_order_is_decided_in_this_method": false}, "notes_on_the_results": {"notes": ["No value is given. PBEsol loses or turns 46% of its moments, so the response would be of another state than the ground state's. Either state may be the real one.", "Its moments change by 37% with the smearing and k-points of the linear response, so they are too fragile for it. The run's numbers follow all the same. They may be far off.", "The DFT code relaxed the crystal again in PBEsol, starting from the ground state's magnetic order, where its volume is 3.6% smaller and its cell's proportions change by 3%. The moments within its atoms' spheres are 48% below the ground state's, and its net moment is 0.61 μB per formula unit, against the ground state's 1.02. Linear response gave its harmonic phonons and their coupling to each spin's electrons, on a mesh that stands for a supercell 12 Å wide.", "With the spins held as they came out, the Boltzmann equation gives a perfect crystal 19.6 μΩ cm from phonons at 300 K, as the inverse of its mean conductivity. It is 21.3 in the plane of a and b, and 16.9 along c. The mean free path, weighted by the current, is 6.96 nm.", "Carriers, in PBEsol: those of the majority spin have a plasma energy of 2.13 eV and 1.26 states per eV per atom, with λ = 0.18 and λ_tr = 0.19. Those of the minority have a plasma energy of 3.14 eV and 0.30 states per eV per atom, with λ = 0.30 and λ_tr = 0.29. λ_tr counts each collision by how much it turns the current.", "By Ziman's formula, each spin's conductivity goes as its plasma energy squared over λ_tr. If only phonons scatter, and no collision flips a spin, the current's spin polarisation is then −17%.", "By Drude's formula, the resistivity is scaled from the plasma energies on the Fermi surface's mesh to the converged ones. On half as many points along each axis of that mesh, it differs by up to 2%. For any spin that carries much of the current, the full mesh's density of states is within 3% of the converged one. The phonons' own mesh wasn't refined. At q = (0.5, 0, 0.5) in the reciprocal axes of the cell that is given, where a distortion would double the primitive cell, the phonons are merely interpolated, so an instability there could be missed.", "The remaining notes are on the crystal's structure and ground state.", "Another structure of this formula, one built by analogy with a form of SmAl₄, in space group Imma, lies 8 meV per atom below the crystal.", "The magnetic order is undecided, since the lowest states are too close to rank with confidence."], "on_the_method": {"known_error": "It leaves out magnons and disorder of the spins, and in our tests it gave 0.24 to 0.79 times the measured resistivities of seven magnets that are ordered at 300 K, and Fe's current a polarisation of 21%, against 77% measured in a film (arXiv:2412.20531), but no crystal in those tests has f electrons among its bands. Those runs had passed the checks that this one failed."}}, "run_times": {"this_property": ["PBEsol single point, 2 runs (5 atoms, spin-polarised): 6 s (100 k-points) and 17 s (864 k-points) on 4 vCPUs (Intel Xeon).", "PBEsol relaxation (5 atoms, 400 k-points, spin-polarised, 6 steps): 12 s on 4 vCPUs (Intel Xeon).", "PBEsol DFPT electron–phonon coupling with its ground state and Boltzmann resistivity (5 atoms, 432 k-points, 16-point q-mesh, 8,192-point fine k- and q-mesh, spin-polarised): 25 min on 16 vCPUs (Intel Xeon).", "Together these used 6.8 vCPU-hours."]}}